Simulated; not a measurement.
{"formula": "Cu6Zn3Sn3Se4S8", "space_group": "Cm", "property": "point defect", "of": {"defect": "S on Se's site", "site": ["Se", "2a", 0.2189, 0, 0.4168]}, "method": {"name": "HSE06 supercell at one k-point, with the atoms held where r²SCAN left them after a search in PBEsol, and corrected for its size", "program": "VASP 6.6.1, with our DFT code for the band gap and the permittivities, and pydefect 0.10.1 for the correction"}, "notes": ["VASP then ran HSE06 on one of the defect's structures and on the perfect cell, with the atoms held. Those are the states that were stable in r²SCAN or might become so, and the hybrid hasn't tested any other charge. The valence-band top is the perfect cell's highest level, moved by r²SCAN's step from its k-point to the true top, and the gap of 0.9 eV is HSE06's by our DFT code. These values leave out spin–orbit coupling, which hardly changes the ground state's gap.", "An electron that might trap itself beside it wasn't sought. Only the nearest neighbours are listed, so longer bonds may be left out.", "The remaining notes are on the crystal's structure and ground state.", "r²SCAN puts Cu's and Ag's filled d levels too high, so such a compound's gap is typically 0.6 to 1.1 eV too narrow, and can close."], "caution": "The crystal's structure or ground state is in some doubt; see the notes after the results.", "structure": {"cell": {"a": 7.799, "b": 7.742, "c": 17.033, "beta": 103.3}, "sites": [["Cu", "4b", 0, 0.2345, 0], ["Cu", "4b", 0.1628, 0.2498, 0.3289], ["Cu", "4b", 0.3354, 0.2361, 0.6698], ["Zn", "2a", 0.1785, 0, 0.8422], ["Zn", "2a", 0.507, 0, 0.5133], ["Zn", "2a", 0.8412, 0, 0.1723], ["Sn", "2a", 0.0023, 0, 0.5086], ["Sn", "2a", 0.3323, 0, 0.1702], ["Sn", "2a", 0.6662, 0, 0.8401], ["Se", "2a", 0.2189, 0, 0.4168], ["Se", "2a", 0.5495, 0, 0.0791], ["Se", "2a", 0.695, 0, 0.4161], ["Se", "2a", 0.8852, 0, 0.7499], ["S", "2a", 0.0335, 0, 0.084], ["S", "2a", 0.3686, 0, 0.7529], ["S", "4b", 0.0493, 0.2551, 0.5973], ["S", "4b", 0.2141, 0.2437, 0.9275], ["S", "4b", 0.3772, 0.2565, 0.2578]], "relaxed_in": "r²SCAN", "starting_structure": "a calculated one from the Materials Project"}, "values": {"host_band_gap_eV": 0.93, "stable_charges": [0], "transition_levels": []}, "ground_state": {"method": "r²SCAN", "program": "our DFT code", "energy_above_hull_meV_per_atom": 18, "magnetic_order": "none"}, "notes_on_the_results": {"notes": ["Charges from +2 to −2 were calculated, in a supercell of 96 atoms whose images lie 11.0 Å apart. There, at one mean-value k-point, away from Γ, VASP relaxed 17 defect structures with PBEsol, and then, with r²SCAN, the best at each charge that the defect held. A relaxation stops, often at its first step in the second functional, once it is predicted to gain under 4 meV more in the first or 8 meV in the second, and that gain is counted. One that runs out of steps may have up to 50 meV left. The size correction (after Kumagai and Oba) uses a static permittivity of 10.9 to 12.0 by axis, from our DFT code's perturbation theory with r²SCAN. That functional gives this crystal a direct gap of only 0.19 eV, so the permittivity is a rough one, from a coarse k-mesh that avoids the points of high symmetry. Of three sites it is on the one that is lowest at a charge of 0, by 0.01 and 0.01 eV in PBEsol. Its other charges were started only there, and on another site its levels may differ. Of the four sites that Se has, only three were calculated.", "The defect is neutral at every Fermi level, with no level found in the gap. No positive state was found to be stable in the gap. No negative state was found to be stable in the gap.", "Counting from the valence-band top, the study from r²SCAN's energies, in the same gap, has no level in the gap.", "At a charge of 0, it has 2 Cu at 2.30 Å, 1 Zn at 2.36 Å and 1 Sn at 2.46 Å, where Se had 2 Cu at 2.42 Å, 1 Zn at 2.46 Å and 1 Sn at 2.55 Å.", "The remaining notes are on the crystal's structure and ground state.", "The ground state's band edges weren't searched for again with spin–orbit coupling, so its gap with that may be too wide."], "on_the_method": {"known_error": "This sort of defect wasn't checked systematically, but donors' levels deeper than 0.1 eV were 0.3 eV from measured ones on average, and anion vacancies' 0.5 eV."}}, "run_times": {"this_property": ["Our DFT code, r²SCAN single point (24 atoms, 24 k-points): 33 s on 4 vCPUs (AMD EPYC).", "Our DFT code, HSE06 single point with band energies, 2 runs (24 atoms, 48 k-points): 6.8 min (bands at 1 k-point) and 8.6 min (bands at 5 k-points) on 32 vCPUs (AMD EPYC).", "Our DFT code, HSE06 single point (24 atoms, 48 k-points): 6.0 min on 32 vCPUs (AMD EPYC).", "Our DFT code, r²SCAN single point with band energies (24 atoms, 48 k-points, bands at 4 k-points): 16 s on 16 vCPUs (AMD EPYC).", "Our DFT code, r²SCAN DFPT permittivity and Born charges with their ground state (24 atoms, 18 k-points): 13 min on 16 vCPUs (AMD EPYC).", "Our DFT code, r²SCAN DFPT Γ-point phonons with their ground state (24 atoms, 18 k-points): 2.9 h on 16 vCPUs (AMD EPYC).", "pydefect, finite-size charge corrections, 12 runs: 2 to 3 s each on 4 vCPUs (AMD EPYC), summing to 34 s.", "Its runs, timed or not, include those on the perfect crystal, and the semilocal search for the defect's structures."]}}